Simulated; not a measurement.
{"formula": "Ir5Sn6Bi", "space_group": "I4mm", "property": "Bader charges", "method": {"name": "r²SCAN, with Bader's analysis of the density", "program": "our DFT code", "known_error": "In our tests on over 100 crystals, our DFT code's and VASP's mean charges of an element differed by 0.01 e in the median, and by about 0.3 e at most, in perchlorates, where our DFT code's match a calculation with all the electrons."}, "notes": ["Sites are numbered by element in the order of the structure's list, and are given only where an element's atoms differ by 0.05 e or more.", "A Bader charge is not an oxidation state: in a salt it's usually smaller, and in an alloy it also counts how the atoms share the space.", "Our own script averages the atoms' charges, and gives any maximum of the density on a bond between two like atoms of a non-metal or metalloid to those atoms.", "Electrons between the atoms, as in an electride, count as an atom's unless the density has a maximum there.", "The values leave out spin–orbit coupling."], "structure": {"cell": {"a": 8.615, "c": 6.569}, "sites": [["Ir", "2a", 0, 0, 0], ["Ir", "8d", 0.248, 0, 0.3143], ["Sn", "4b", 0, 0.5, 0.0739], ["Sn", "8c", 0.2154, 0.2154, 0.9893], ["Bi", "2a", 0, 0, 0.5916]], "relaxed_in": "r²SCAN", "starting_structure": "a calculated one, made by putting other elements into a structure from the Materials Project or the Crystallography Open Database and relaxing it with the learned potential PET-OMat"}, "values": {"mean_charges_e": {"Ir": -1.03, "Sn": 0.78, "Bi": 0.46}, "charges_of_unlike_sites_e": {"Ir1": -0.92, "Ir2": -1.05}, "mean_basin_volumes_Å3": {"Ir": 21.5, "Sn": 18.8, "Bi": 23.8}}, "ground_state": {"method": "r²SCAN", "program": "our DFT code", "energy_above_hull_meV_per_atom": 32, "magnetic_order": "none"}, "run_times": {"this_property": ["Our DFT code, r²SCAN single point with Bader charges (12 atoms, 360 k-points): 56 s on 4 vCPUs (AMD EPYC)."]}}